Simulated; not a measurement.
{"formula": "Na3VOS3", "space_group": "Cmc2_1", "property": "spin–orbit splittings at the band edges", "method": {"name": "r²SCAN with spin–orbit coupling", "program": "dft", "known_error": "In our tests on 11 semiconductors with no atom heavier than tellurium, r²SCAN's split-off energies were typically 5% under the measured ones (in Carrier and Wei, arXiv:cond-mat/0403409), while its gaps are usually too narrow, and its spin splittings have had only one test against measurement (Sakano et al., arXiv:1205.3005)."}, "notes": ["The bands, and so the gap, were made self-consistent with spin–orbit coupling, with no atom moved.", "Coordinates of k are in the reciprocal axes of the conventional cell.", "The remaining notes are on the crystal's structure and ground state.", "In our tests on thirteen oxides of pentavalent V, the gap in r²SCAN was from 13% narrower than the measured one to 30% wider, and more often wider."], "structure": {"cell": {"a": 9.652, "b": 11.871, "c": 5.87}, "sites": [["Na", "4a", 0, 0.1186, 0], ["Na", "8b", 0.2065, 0.3794, 0.02], ["V", "4a", 0, 0.2965, 0.419], ["O", "4a", 0, 0.3014, 0.1374], ["S", "4a", 0, 0.1187, 0.5158], ["S", "8b", 0.1895, 0.376, 0.5344]], "relaxed_in": "r²SCAN", "starting_structure": "a measured one from the Crystallography Open Database"}, "values": {"r²SCAN_gap_without_the_coupling_eV": 2.18, "r²SCAN_gap_with_the_coupling_eV": 2.18, "valence_top_at": "Γ", "conduction_bottom_at": "zone-boundary point k = (0.5, 0.5, 0)", "valence_spin_splitting_meV": 0, "valence_spin_splitting_coefficient_α_eV_Å": "under 0.05", "conduction_spin_splitting_meV": 0, "conduction_spin_splitting_coefficient_α_eV_Å": "under 0.05"}, "ground_state": {"method": "r²SCAN", "program": "dft", "energy_above_hull_meV_per_atom": 0, "magnetic_order": "none"}, "notes_on_the_results": {"notes": ["Without the coupling, neither edge is a threefold level that lies clear of the other bands, so no split-off energy is given.", "Spins at the valence edge: the band's two branches lie within 1 meV of each other. Near Γ they have no splitting that is linear in k, or one with a coefficient under 0.05 eV Å. The fit gives about 0.023, which is too small to be resolved here.", "Spins at the conduction edge: the band's two branches lie within 1 meV of each other. Near the zone-boundary point k = (0.5, 0.5, 0) they have no splitting that is linear in k, or one with a coefficient under 0.05 eV Å. The fit gives about 0.021, which is too small to be resolved here."]}, "run_times": {"this_property": ["r²SCAN+SOC single point with band energies (16 atoms, 32 k-points, with a search for the band edges over many further k-points): 43 s on 16 vCPUs (AMD EPYC)."]}}